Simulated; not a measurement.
{"subject": "Diffusion of one Re adatom on monolayer MoS₂", "series": ["Adatoms on monolayer MoS₂, in which the adatom changes", "Re adatoms on free-standing monolayers, in which the monolayer changes"], "substrate": "The cell has Mo₁₆S₃₂ and one adatom, in 12.69 × 12.69 Å at 60°, and is 18.6 Å high. The sheet is free-standing, with no atom held, and its unstrained r²SCAN+rVV10 lattice constant is 3.172 Å. The clean slab was relaxed in each semilocal method, also from one random shake, which found nothing lower by over 0.02 eV.", "method": {"r²SCAN+rVV10": "Plane-wave PAW in the DFT code, with a cutoff of 450 eV (the middle of a smooth one), 2 × 2 k-points centred on Γ, Gaussian smearing of 0.01 eV extrapolated to zero, and a dipole correction. Spin is collinear, with a free moment. Each site and saddle is converged to 0.03 eV/Å on DFT's own forces, and each saddle's DFT curvature along its path is negative or nearly zero, unless a doubt says otherwise. Forces had an SCF tolerance of 1e-6 eV an atom, which is looser than the default. Each energy had the default, and the program's search for lower electronic states. Its search took in a site that another search had found, and that proved lower in this method.", "rev-vdW-DF2": "Converged in the same way at its own lattice constant (-0.1%), with a cutoff of 420 eV. r²SCAN+rVV10's points didn't give its barriers, so it had a search of its own, from those paths.", "PBEsol": "Converged in the same way at its own lattice constant (-1.0%), with a cutoff of 420 eV. It had a search of its own, from r²SCAN+rVV10's paths. Its search took in a site that another search had found, and that proved lower in this method.", "HSE06+D3(BJ)": "Single points on r²SCAN+rVV10's structures, at 420 eV, with the search for lower electronic states. D3 has its published weights, under which its coefficients can jump along a path, so the barriers are HSE06's without it. Only each route's highest saddle was repeated.", "search": "The learned potential PET-MAD-S v1.6.0 and then PET-OMat-S v1.0.0, corrected to this case's 42 r²SCAN+rVV10 points, proposed the structures. From 6 unlike places it found 4 sites and traced 11 paths between sites. Exchange with the surface's atoms isn't covered. Every energy here is DFT's, but which sites a saddle joins, and the stability of each point in other directions, rest on that corrected potential.", "left_out": "The energies have no zero-point or thermal part, and no spin–orbit coupling. The cell is neutral, and the surface has no defects but those named."}, "known_errors": ["Against 87 measured barriers on flat faces, mostly of metals, r²SCAN+rVV10's median error is 26% (0.08 eV), more often too high than too low, which misses our mark of 20%. Between cases that share an adatom or a substrate and differ by over 0.1 eV, it has the right order in 169 of 186 pairs, with a mean error of 47% of the mean difference. The measurements have errors too, and those of different laboratories sometimes differ severalfold. Only 9 of them aren't on metals (Ge(001), Si(001), TiO2(110), graphene), and there the median error is 31% (0.09 eV), or 26% in PBEsol.", "Against 26 measured adsorption energies of metal atoms, nearly all on metals, r²SCAN+rVV10's median error is 26% (0.53 eV; always guessing the measured median gives 15%), and it binds too strongly in 21. That misses our mark of 10%.", "A harder search from other starts, begun on another potential, was made for 10 random cases of this sort. It changed 1 of 8 barriers by over 0.03 eV (+0.03 eV), and 1 more had a value in only one of the searches. Rearranged structures are only met by chance, and it met one over 0.1 eV below the usual search's lowest in none of those cases. In one its lowest site was 0.4 eV (15%) higher.", "In 5 random cases on sheets, a wider cell changed barriers by a mean of 0.01 eV (2% of their mean size) and at most 0.02 eV, and adsorption energies by a mean of 0.03 eV (1% of their mean size) and at most 0.08 eV. In 1 case the larger cell gave no barrier."], "meanings": "An adsorption energy is from the clean slab and the free atom, and is negative where the atom binds. A barrier for hopping is the highest saddle on the lowest route that was found from the adatom's lowest site to a copy of it, less that site's energy. A structure counts as rearranged, and not as a site, if an atom of the slab has left its place, or if the adatom lies over 2 Å below where it would touch the slab from above (by covalent radii).", "doubts": ["Some of these results are doubtful; see the notes after them."], "energies_eV": {"barrier for hopping, in the easiest direction": {"rev-vdW-DF2": 1.619}, "barrier for hopping, in any other direction": {"rev-vdW-DF2": 1.619}, "adsorption energy": {"r²SCAN+rVV10": -1.972, "rev-vdW-DF2": -2.231, "PBEsol": -2.829, "HSE06+D3(BJ)": -1.769}, "adsorption energy in the rearranged structure": {"r²SCAN+rVV10": -3.392}}, "not_found": ["r²SCAN+rVV10 has no barrier for hopping in the easiest direction, as the paths that were tried lead down into a rearranged structure.", "PBEsol has no barrier for hopping in the easiest direction, as the paths that were tried lead down into a rearranged structure."], "agreement_between_methods": ["The adsorption energy spans 1.060 eV among these 4 methods, or 48% of their mean size.", "They agree on the sign of each energy that more than one of them gives."], "sites_and_saddles_in_r²SCAN+rVV10": {"lowest site": {"nearest_neighbours_A": "2 S at 2.26, 1 Mo at 2.27", "height_over_the_clean_slab's_outermost_atom_A": -0.08, "most_displaced_atom_of_the_slab": "S, by 0.75 Å", "adatom's_Hirshfeld_moment_muB": 0.31, "cell's_moment_muB": 1.0, "highest_filled_and_lowest_empty_level_at_the_sampled_k_points_from_the_vacuum_eV": {"r²SCAN+rVV10": [-5.13, -4.66], "HSE06+D3(BJ)": [-5.42, -4.43]}, "atoms_around_the_adatom_A": "Re 0.00 0.00 0.00; S -1.23 1.83 0.46; S 0.97 -1.98 0.46; Mo 0.88 0.51 -2.03; S 2.14 1.23 -0.12; S -2.18 -1.26 0.23; Mo -0.66 -2.45 -1.31; Mo -2.45 0.66 -1.31; S -0.94 1.48 -3.10; S 0.82 -1.55 -3.10; Mo -0.82 3.30 -1.49; Mo 2.45 -2.36 -1.49; S -2.23 -1.29 -2.82"}, "other site 1": {"energy_over_the_lowest_site_eV": 0.285, "place": "the site above Mo", "nearest_neighbours_A": "3 S at 2.21, 1 Mo at 2.86", "height_over_the_clean_slab's_outermost_atom_A": 1.24, "most_displaced_atom_of_the_slab": "S, by 0.08 Å", "adatom's_Bader_charge_e": 0.66, "adatom's_Hirshfeld_moment_muB": 1.67, "cell's_moment_muB": 3.0, "highest_filled_and_lowest_empty_level_at_the_sampled_k_points_from_the_vacuum_eV": {"r²SCAN+rVV10": [-5.05, -4.4]}, "atoms_around_the_adatom_A": "Re 0.00 0.00 0.00; S -1.62 0.94 -1.18; S 1.62 0.94 -1.18; S 0.00 -1.88 -1.18; Mo 0.00 0.00 -2.86; S 3.17 -1.83 -1.24; S 0.00 3.66 -1.24; S -3.17 -1.83 -1.24"}, "other site 2": {"energy_over_the_lowest_site_eV": 0.543, "place": "a hexagon's centre", "nearest_neighbours_A": "3 S at 2.19, 1 Mo at 3.05, 2 Mo at 3.06", "height_over_the_clean_slab's_outermost_atom_A": 0.96, "most_displaced_atom_of_the_slab": "S, by 0.27 Å", "adatom's_Bader_charge_e": 0.72, "adatom's_Hirshfeld_moment_muB": 2.09, "cell's_moment_muB": 3.0, "highest_filled_and_lowest_empty_level_at_the_sampled_k_points_from_the_vacuum_eV": {"r²SCAN+rVV10": [-5.16, -4.54]}, "atoms_around_the_adatom_A": "Re 0.00 0.00 0.00; S 1.77 -1.02 -0.79; S 0.00 2.04 -0.79; S -1.77 -1.02 -0.80; Mo 1.59 0.92 -2.44; Mo 0.00 -1.84 -2.44; Mo -1.59 0.92 -2.44; S 3.21 1.85 -0.95; S 0.00 -3.70 -0.95; S -3.21 1.85 -0.95"}, "rearranged structure": {"energy_over_the_lowest_site_eV": -1.419, "nearest_neighbours_A": "1 S at 2.11, 2 S at 2.42, 2 Mo at 2.56", "height_over_the_clean_slab's_outermost_atom_A": 0.19, "most_displaced_atom_of_the_slab": "S, by 2.01 Å, with its neighbours 1 Re at 2.11 Å", "adatom's_Bader_charge_e": 0.6, "adatom's_Hirshfeld_moment_muB": 0.32, "cell's_moment_muB": 1.0, "highest_filled_and_lowest_empty_level_at_the_sampled_k_points_from_the_vacuum_eV": {"r²SCAN+rVV10": [-5.18, -4.75]}, "atoms_around_the_adatom_A": "Re 0.00 0.00 0.00; S 0.95 -0.55 1.80; S -0.83 2.27 -0.16; S -2.38 -0.42 -0.16; Mo 0.74 1.55 -1.89; Mo -0.98 -1.42 -1.89; Mo 2.17 -1.25 -1.73; Mo -2.44 1.41 -1.76; S 2.31 2.38 -0.28; S -0.91 -3.20 -0.28; S 0.65 -0.38 -3.34; S 3.79 -0.37 -0.20; S 2.22 -3.10 -0.20"}}, "in_the_other_searches": {"rev-vdW-DF2": {"lowest site": {"nearest_neighbours_A": "2 S at 2.27, 1 Mo at 2.28", "size_of_the_adatom's_moment_muB": 0.3}, "saddle of the easiest hop": {"place": "a hexagon's centre", "nearest_neighbours_A": "2 S at 2.52, 1 S at 2.53", "size_of_the_adatom's_moment_muB": 4.09}}, "PBEsol": {"lowest site": {"nearest_neighbours_A": "2 S at 2.25, 1 Mo at 2.28", "size_of_the_adatom's_moment_muB": 0.31}}}, "clean_surface": {"band_edges_on_a_Γ_centred_3x3_mesh_from_the_vacuum_eV": {"r²SCAN+rVV10": [-6.16, -4.39], "HSE06+D3(BJ)": [-6.38, -4.23]}, "the_same_at_the_k_points_of_the_adatom's_runs,_which_can_miss_the_edges": {"r²SCAN+rVV10": [-6.16, -4.21], "HSE06+D3(BJ)": [-6.42, -4.01]}}, "free_atom": {"moment_muB": {"r²SCAN+rVV10": 5.0, "rev-vdW-DF2": 5.0, "PBEsol": 5.0, "HSE06+D3(BJ)": 5.0}}, "notes_on_the_results": {"doubts": ["The search met a structure in which the atom has gone beneath the surface, or displaced or reacted with its atoms, and which is 1.42 eV lower in r²SCAN+rVV10, 1.44 eV lower in rev-vdW-DF2 and 1.34 eV lower in PBEsol. So any barriers are those of a metastable adatom, and the barrier to that structure, which wasn't calculated, may be lower.", "In rev-vdW-DF2 a path between sites that is lower than the hop leads down into a rearranged structure, on the corrected potential. It wasn't counted as a hop, so the atom may well sink or react before it hops, and no rates are given.", "In rev-vdW-DF2 the spin differs between a site and its saddle. The barrier assumes that it changes freely, and a crossing of the two states elsewhere on the path could lie higher."]}, "run_times": ["r²SCAN+rVV10 scan of a sheet's lattice constant in the DFT code (3 atoms): 13 s on 8 vCPUs (AMD EPYC).", "r²SCAN+rVV10 relaxation of a clean slab (48 atoms): 111 s on 16 vCPUs (AMD EPYC).", "search for sites and paths on the learned potential PET-MAD-S v1.6.0 (49 atoms): 118 s on 8 vCPUs (AMD EPYC).", "r²SCAN+rVV10 single points that steer the search in the DFT code, 3 runs (49 atoms): 86 to 119 s each on 16 vCPUs (AMD EPYC, Intel Xeon).", "search for sites and paths on the learned potential PET-OMat-S v1.0.0, corrected to the DFT points so far, 16 runs (49 atoms): 89 to 601 s each on 8 vCPUs (AMD EPYC, Intel Xeon).", "r²SCAN+rVV10 points that settle a minimum, and its search for lower states, in the DFT code, 3 runs (49 atoms): 282 to 627 s each on 16 vCPUs (AMD EPYC, Intel Xeon).", "r²SCAN+rVV10 points that settle a saddle, and its search for lower states, in the DFT code (49 atoms): 2,887 s on 16 vCPUs (Intel Xeon).", "r²SCAN+rVV10 single point of a clean slab, with the search for lower states, in the DFT code (48 atoms): 105 s on 16 vCPUs (AMD EPYC).", "r²SCAN+rVV10 states of a free atom in the DFT code (1 atoms): 34 s on 8 vCPUs (AMD EPYC).", "r²SCAN+rVV10 single point of a clean slab, for its band edges, in the DFT code (48 atoms): 6 s on one H200.", "r²SCAN+rVV10 single points for the adatom's vibrations in the DFT code, 2 runs (49 atoms): 218 to 279 s each on 16 vCPUs (AMD EPYC 9755, Intel Xeon).", "rev-vdW-DF2 scan of a sheet's lattice constant in the DFT code (3 atoms): 16 s on 8 vCPUs (AMD EPYC).", "rev-vdW-DF2 relaxation of a clean slab, 2 runs (48 atoms): 12 to 43 s each on 16 vCPUs (AMD EPYC).", "rev-vdW-DF2 single point of a clean slab, with the search for lower states, in the DFT code (48 atoms): 37 s on 16 vCPUs (AMD EPYC).", "rev-vdW-DF2 states of a free atom in the DFT code (1 atoms): 17 s on 8 vCPUs (AMD EPYC).", "rev-vdW-DF2 points that settle a minimum, and its search for lower states, in the DFT code, 6 runs (49 atoms): 98 to 552 s each on 16 vCPUs (AMD EPYC, Intel Xeon).", "rev-vdW-DF2 points that settle a saddle, and its search for lower states, in the DFT code, 6 runs (49 atoms): 202 to 2,983 s each on 16 vCPUs (AMD EPYC, Intel Xeon).", "rev-vdW-DF2 single points that steer the search in the DFT code, 7 runs (49 atoms): 53 to 111 s each on 16 vCPUs (AMD EPYC, AMD EPYC 9755, Intel Xeon, Intel Xeon 6975P-C).", "PBEsol scan of a sheet's lattice constant in the DFT code (3 atoms): 12 s on 8 vCPUs (AMD EPYC).", "PBEsol relaxation of a clean slab, 2 runs (48 atoms): 7 to 41 s each on 16 vCPUs (AMD EPYC).", "PBEsol single point of a clean slab, with the search for lower states, in the DFT code (48 atoms): 29 s on 16 vCPUs (AMD EPYC).", "PBEsol states of a free atom in the DFT code (1 atoms): 11 s on 8 vCPUs (AMD EPYC).", "PBEsol points that settle a minimum, and its search for lower states, in the DFT code, 2 runs (49 atoms): 114 to 226 s each on 16 vCPUs (Intel Xeon).", "PBEsol points that settle a saddle, and its search for lower states, in the DFT code (49 atoms): 464 s on 16 vCPUs (Intel Xeon).", "HSE06+D3(BJ) single point of a clean slab, with the search for lower states, in the DFT code (48 atoms): 26 s on one H100.", "HSE06+D3(BJ) states of a free atom in the DFT code (1 atoms): 40 s on 8 vCPUs (AMD EPYC 9755).", "HSE06+D3(BJ) single point of a clean slab, for its band edges, in the DFT code (48 atoms): 9 s on one H100.", "HSE06+D3(BJ) single points, with the search for lower states, in the DFT code, 2 runs (49 atoms): 35 to 80 s each on one H100.", "r²SCAN+rVV10 points that settle a minimum, and its search for lower states, in the DFT code (49 atoms): 34 s on one H100.", "PBEsol points that settle a minimum, and its search for lower states, in the DFT code, 3 runs (49 atoms): 25 to 38 s each on one H100.", "r²SCAN+rVV10 single points that steer the search in the DFT code (49 atoms): 14 s on one H100.", "rev-vdW-DF2 points that settle a minimum, and its search for lower states, in the DFT code (49 atoms): 31 s on one H100.", "PBEsol single points that steer the search in the DFT code, 3 runs (49 atoms): 14 to 18 s each on one H100.", "PBEsol points that settle a saddle, and its search for lower states, in the DFT code (49 atoms): 38 s on one H100."]}